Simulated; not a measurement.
{"formula": "CrNbSe4S", "space_group": "P2_1/m", "property": "band gap", "method": {"name": "HSE06, without phonons or spin–orbit coupling", "program": "dft", "known_error": "In our tests HSE06 left no gap in two magnets that are measured to have one of about 1 eV or more."}, "notes": ["The calculation keeps the crystal's symmetry, so it could miss a gap that needs orbitals or charges to order, or atoms to pair.", "The remaining notes are on the crystal's structure and ground state.", "Without a U, r²SCAN+rVV10 can turn an insulating sulfide or selenide with moments into a metal, as r²SCAN did GaV₄S₈ in our tests, though most such metals had no gap in HSE06 either.", "r²SCAN+rVV10 can give a metal moments that are too large, or that the real one lacks, and can choose the wrong order."], "caution": "The crystal's structure or ground state is in some doubt; see the notes after the results.", "values": {"band_gap_eV": 0.0}, "structure": {"cell": {"a": 9.131, "b": 3.5, "c": 10.192, "beta": 115.61}, "sites": [["Cr", "2e", 0.0734, 0.25, 0.387], ["Nb", "2e", 0.7787, 0.25, 0.8745], ["Se", "2e", 0.1381, 0.25, 0.6505], ["Se", "2e", 0.324, 0.25, 0.9855], ["Se", "2e", 0.4609, 0.25, 0.2429], ["Se", "2e", 0.72, 0.25, 0.5886], ["S", "2e", 0.0247, 0.25, 0.1335]], "relaxed_in": "r²SCAN+rVV10", "starting_structure": "a calculated one, made by putting other elements into a structure from the Materials Project or the Crystallography Open Database and relaxing it with the learned potential PET-OMat"}, "ground_state": {"method": "r²SCAN+rVV10", "program": "dft", "energy_above_hull_meV_per_atom": 0, "band_gap_eV": 0.0, "magnetic_order": "ferromagnetic", "kind_of_order_is_decided_in_this_method": false}, "notes_on_the_results": {"notes": ["The valence and conduction bands overlap, by at least 0.44 eV.", "Neither spin has a gap at the Fermi level in HSE06.", "The remaining notes are on the crystal's structure and ground state.", "The magnetic order is undecided, since the lowest states are too close to rank with confidence."]}, "run_times": {"this_property": ["HSE06 single point with band energies (14 atoms, 70 k-points, bands at 9 k-points, spin-polarised): 18 min on 16 vCPUs (AMD EPYC).", "HSE06 single point with band energies (14 atoms, 70 k-points, bands at 9 k-points, spin-polarised): 8.6 min on 32 vCPUs (AMD EPYC).", "PBEsol+U single point, 6 runs (14 atoms, 12 k-points, spin-polarised): 10 to 18 s each on 4 vCPUs (AMD EPYC), summing to 85 s.", "PBEsol+U search for the lowest filling of the orbitals (14 atoms, 12 k-points, spin-polarised, light settings): 3.4 min on 4 vCPUs (AMD EPYC).", "Together these used 9.7 vCPU-hours."]}}